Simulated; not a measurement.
{"material": "amorphous Zr₉₂La₈ oxynitride with 12% N", "nominal_atomic_percent": {"La": 2.81, "N": 7.79, "O": 57.11, "Zr": 32.29}, "how_its_cells_were_made": "The learned potential PET-MAD-S 1.6 cooled 6 melts of about 99 atoms (starting temperature 3700 to 4200 K) at 82 to 93 K/ps, with its pressure corrected to DFT's, to 45% of their starting temperature, and then to 300 K in a few ps. VASP, in r²SCAN+rVV10 without spin, then relaxed each glass's atoms and volume at 0 K. Springs kept the hot anions from pairing. So fast a quench leaves more disorder than a real glass has, and the composition may really crystallise or unmix.", "cell": "Number 4 of 6. One cell's values scatter about the glass's.", "atoms_in_the_cell": {"La": 2, "N": 8, "O": 57, "Zr": 33}, "structure": {"method": "A learned potential's quench, last relaxed in r²SCAN+rVV10 by our DFT code.", "cubic_cell_side_angstrom": 10.834, "positions_angstrom": {"La": [[7.78, 4.47, 6.42], [4.73, 6.56, 7.72]], "N": [[0.46, 10.37, 2.72], [5.65, 8.05, 1.14], [8.2, 9.25, 1.5], [8.55, 7.66, 4.12], [8.05, 5.19, 2.35], [1.76, 2.37, 1.38], [2.89, 3.84, 5.73], [8.58, 2.28, 7.79]], "O": [[0.61, 2.13, 6.98], [5.42, 1.65, 5.98], [10.1, 4.82, 4.86], [1.82, 10.07, 5.93], [6.17, 4.04, 8.18], [0.86, 7.63, 4.38], [8.07, 2.92, 4.72], [2.75, 1.16, 4.28], [3.27, 8.61, 1.11], [2.59, 0.42, 9.94], [2.15, 7.16, 7.08], [3.57, 0.3, 1.56], [0.1, 2.42, 4.27], [4.65, 9.69, 9.81], [7.16, 0.6, 9.52], [4.06, 6.64, 5.05], [0.51, 1.72, 9.62], [4.76, 2.64, 0.9], [9.87, 1.8, 1.81], [7.2, 10.65, 5.97], [5.48, 4.47, 5.86], [2.07, 6.5, 1.92], [1.41, 9.4, 8.4], [5.19, 5.68, 2.37], [5.21, 3.07, 3.53], [10.39, 7.8, 2.05], [3.54, 4.53, 8.36], [2.57, 7.12, 9.77], [6.41, 7.99, 8.7], [7.45, 2.31, 2.33], [8.01, 7.04, 0.13], [10.33, 7.01, 10.02], [3.21, 4.76, 0.34], [3.12, 9.08, 3.6], [7.07, 6.8, 6.6], [8.98, 3.21, 10.37], [2.71, 4.07, 3.02], [0.98, 9.37, 0.38], [5.05, 6.11, 10.03], [8.63, 8.86, 6.89], [0.4, 4.63, 7.54], [5.18, 0.23, 3.82], [10.48, 4.81, 2.1], [3.23, 1.23, 7.23], [6.08, 8.44, 3.7], [10.29, 10.72, 7.75], [6.68, 4.13, 10.82], [0.35, 4.67, 10.21], [9.68, 0.03, 0.06], [4.93, 2.19, 9.14], [6.08, 10.79, 0.97], [8.54, 9.15, 9.38], [4.56, 9.08, 6.14], [8.66, 5.29, 8.77], [10.36, 7.21, 7.5], [10.15, 10.13, 5.14], [8.16, 0.18, 3.42]], "Zr": [[0.91, 3.7, 5.77], [4.13, 4.77, 4.35], [6.57, 9.0, 10.45], [4.0, 0.18, 5.63], [4.37, 3.12, 7.07], [9.76, 8.76, 0.17], [6.76, 1.39, 4.41], [8.35, 7.32, 8.37], [0.67, 0.78, 0.81], [8.31, 0.05, 7.8], [1.58, 8.46, 2.3], [1.48, 0.66, 8.14], [6.97, 8.57, 5.54], [9.34, 3.24, 3.12], [0.95, 6.26, 8.69], [0.81, 0.53, 4.44], [9.11, 5.28, 0.06], [10.33, 3.17, 8.75], [3.97, 6.65, 0.84], [4.67, 4.11, 10.01], [2.64, 9.13, 9.97], [6.35, 3.97, 1.96], [7.27, 2.68, 9.29], [9.42, 9.41, 3.34], [3.45, 2.12, 2.55], [4.56, 0.81, 10.59], [2.77, 8.03, 5.39], [8.15, 0.56, 1.31], [10.11, 6.38, 3.61], [7.16, 7.22, 2.29], [1.51, 4.39, 1.32], [4.79, 9.57, 2.38], [10.83, 9.02, 6.76]]}}, "density": {"method": "The volume that VASP's r²SCAN+rVV10 gave after the learned potential's quench.", "known_error": "It was 4% from the measured density (root mean square) in 45 oxide glasses and dense films.", "g_per_cm3": 5.63}, "thermal_conductivity": {"method": "Calculated by the harmonic theory of Allen and Feldman, in r²SCAN+rVV10 without spin, by our plane-wave PAW DFT code. That relaxed the cell's atoms again at its volume, to 0.003 eV/Å, and found its force constants by perturbation theory, at 500 eV and Γ. They were interpolated to 4×4×4 wavevectors, with the long-ranged forces of the Born charges. A mode's diffusivity sums its couplings to the others by the heat flux, and we gave that sum's delta function a Gaussian's standard deviation of 1.1 meV, which is four spacings of the lower half of the modes. The modes have Bose–Einstein statistics, and the structure is frozen at every temperature. Anharmonicity, the long free paths of sound waves, any electrons' heat and a film's interfaces are left out.", "known_error": "It usually reads low, and it failed its check on films. For about 55 bulk oxide glasses at room temperature, it gave a median 0.8 of the measured value, and 0.65 to 1.1 for eight in ten. About a quarter of those were measured as diffusivities, which we multiplied by our own heat capacities. For 19 oxide and nitride films the median was 0.8 too, but that range was 0.5 to 1.6, and it predicted the changes between one laboratory's films no better than assuming none. In–Zn and In–Ga–Zn oxides read 0.45 to 0.75, and no oxide of Hf or Zr could be checked. Other temperatures are nearly unchecked, and the cold values can be much lower still, as Si₃N₄'s was at 100 K.", "at_300_k_w_per_m_k": 1.02, "along_x_y_and_z_at_300_k_w_per_m_k": [1.03, 1.06, 0.956], "by_temperature_w_per_m_k": {"100 K": 0.49, "150 K": 0.698, "200 K": 0.845, "250 K": 0.947, "300 K": 1.02, "400 K": 1.1, "500 K": 1.15, "600 K": 1.18}}, "dielectric_response": {"method": "Perturbation theory in r²SCAN+rVV10 by our DFT code, on a shifted 2×2×2 mesh, with the ions' part from the harmonic modes at Γ. One soft mode can dominate that part in a cell.", "known_error": "These weren't themselves checked against measurements. In 356 oxide cells both constants were a median 2% above those of a method in VASP, whose static constant erred by about 25% against measured oxides. That one was 1.6 to 1.8 times too high for five of nine films with much La or Zr, and only 0.4 to 0.6 of the four highest measured constants, those of Nb₂O₅, SrTa₂O₆, LaLuO₃ and a bismuth borate.", "electronic_dielectric_constant": 5.18, "static_dielectric_constant": 29.8, "mean_born_charges_e": {"La": 4.5, "N": -3.21, "O": -2.65, "Zr": 5.08}}, "run_times": ["r²SCAN+rVV10 relaxation, perturbation theory with a field and Allen–Feldman sums in our DFT code (100 atoms): 707 s on 16 vCPUs (AMD EPYC)."]}